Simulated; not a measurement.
{"property": "XPS core-level shifts at a defect", "host": "diamond", "formula": "C", "space_group": "Fd-3m", "defect": "As on a site of C next to Be on a site of C", "symbol": "As_C–Be_C(+1)", "charge": 1, "series": ["Core-level shifts of As in diamond", "Core-level shifts of Be in diamond", "Core-level shifts of the host's atoms around a guest on a site of C next to Be on a site of C in diamond"], "method": "Every value is calculated by DFT, and not measured, in the plane-wave PAW program VASP 6.6.1. The cell has 216 sites, on a lattice from r²SCAN in our DFT code, with one mean-value k-point, a cutoff of 410 eV and the PAW files As_GW, Be_GW and C. The start is the lowest state of this charge in an earlier search of many sites, shapes and spins, in r²SCAN and HSE06. Its relaxation is in the meta-GGA r²SCAN, as a closed shell. That state's bonds, charges and core levels are used to choose at most three atoms, within 5.5 Å of the defect. On that structure, r²SCAN, the screened hybrid HSE06 and the GGA PBEsol give each one's binding energy as the difference of two total energies (ΔSCF), without and with a whole core hole. Its electron leaves the cell, the valence electrons relax, and the atoms and the other core electrons are held. The hole has no spin, and there is no spin–orbit coupling. Such an energy holds a constant of the PAW file, so only its shift is given, from a reference in the same supercell. Our own code aligns each cell with the perfect one by its far atoms' core levels, and takes out the potential of a charged defect's images, as Kumagai and Oba's point charges (Phys. Rev. B 89, 195205) in the crystal's calculated static permittivity. The warm-ups start from neutral atoms' density, which in a charged cell draws a harmless warning from VASP's mixer (BRMIX).", "definitions": "A positive shift is to a higher binding energy. It's that between two peaks of one sample, with one Fermi level, in the limit of few defects. A defect that moves the Fermi level also moves all the peaks together, which isn't counted. A charged defect's own potential is counted, with no screening by free carriers or by a nearby defect of the other sign. The initial-state part is from the Kohn–Sham core level in the ground state, and the screening part is the rest, which is negative where the electrons screen the hole better than at the reference. The final state is the one that an SCF with a closed shell reached, and there are no satellites, widths or intensities. Few atoms lie beside a dilute defect, so a shift doesn't show that its peak could be seen. A small v is a vacancy.", "lab_check": "This method missed its lab check, whose mark was a mean miss of 25%. On 36 shifts of a host's atom with one or two known bonds changed, r²SCAN's mean miss was 0.63 eV, or 56% of the measured shifts' mean size (59% in HSE06 and 52% in PBEsol). Of the 34 that were measured at 0.3 eV or more, it gave 33 the right sign and 1 almost no shift, but it gave the smaller shift of Si–H in silicon the wrong sign. All are lines of O, C, Si, Ge or As, so no metal's line was checked, and none was measured at a lone defect in a bulk crystal. They are of the same bond at a surface, at an interface or in a film, where its strain, screening and charge differ. Our shift was too large in 13 of the 14 where our defect was charged (mostly O–H), and too small in 15 of the 22 where it was neutral. On 6 shifts between two forms of a guest, mostly in heavily doped or implanted samples, r²SCAN's mean miss was 2.55 eV (89%), with every sign right. Most of that miss is from two shifts in SiO₂ between forms of opposite charge, which it made about 2.5 times too large.", "known_error": "In our tests in r²SCAN, a cell about twice as large moved 35 shifts at 16 charged defects by a mean 0.02 eV (1.5% of their mean size) and at most 0.08, and 12 shifts at 6 neutral ones by a mean 0.04 eV (6%) and at most 0.15, at a deep defect in silicon. A cutoff of 600 eV with harder PAW files for the light elements moved 20 shifts by a mean 0.01 eV (0.7%). Like atoms' core levels in the perfect cells differ by up to 0.04 eV, and mostly by under 0.01, so a shift of under 0.1 eV means little. Searching 61 defects again, with three times the random moves, found a lower state at 7 of their 183 stable charges (4%).", "notes": ["With one k-point, atoms that should be alike beside a deep defect in silicon can differ in their places and shifts, and the most shifted of them is the one given. This host has shown the same error.", "This PAW file for As freezes the shallow 3d shell that holds the hole, which can put its shifts off, above all beside O or F. ", "For Be 1s, r²SCAN's initial-state shifts are rough, and so are its screening parts. The whole shifts aren't affected."], "lines": [{"line": "As 3d", "atom": "As1", "which": "the defect's own As", "neighbours_in_r²SCAN": "6 C at 1.84 to 2.30 Å and 1 Be at 1.97 Å", "against": "the line of As_C(+1) in the same crystal", "shift_eV": {"r²SCAN": -0.2, "HSE06": -0.06, "PBEsol": -0.24}, "agreement_between_methods": "The three methods don't settle the sign, as at least one is within 0.1 eV of zero. They span 0.18 eV, or 108% of their mean size.", "parts_in_r²SCAN_eV": {"initial_state": 0.2, "screening": -0.4}, "alignment_and_images_included_in_r²SCAN_eV": -0.04, "reference_sites_in_r²SCAN": [{"neighbours": "4 C at 1.77 Å"}]}, {"line": "Be 1s", "atom": "Be2", "which": "the defect's own Be", "neighbours_in_r²SCAN": "6 C at 1.64 to 1.95 Å and 1 As at 1.97 Å", "against": "the line of Be_C(-2) in the same crystal", "shift_eV": {"r²SCAN": 7.89, "HSE06": 8.04, "PBEsol": 7.63}, "agreement_between_methods": "The three methods agree on the sign. They span 0.41 eV, or 5% of their mean size.", "parts_in_r²SCAN_eV": {"initial_state": 7.97, "screening": -0.08}, "alignment_and_images_included_in_r²SCAN_eV": 1.99, "reference_sites_in_r²SCAN": [{"neighbours": "4 C at 1.64 to 1.65 Å"}]}, {"line": "C 1s", "atom": "C6", "which": "the C whose bonds the defect changes most, or one of several such, which is on or near a site of its own, 1.8 Å from the nearest part of the defect", "neighbours_in_r²SCAN": "3 C at 1.52 to 1.54 Å and 1 As at 1.84 Å", "against": "the line of C in the perfect crystal", "shift_eV": {"r²SCAN": 0.27, "HSE06": 0.29, "PBEsol": 0.3}, "agreement_between_methods": "The three methods agree on the sign. They span 0.03 eV, or 10% of their mean size.", "parts_in_r²SCAN_eV": {"initial_state": 0.51, "screening": -0.24}, "alignment_and_images_included_in_r²SCAN_eV": 0.68, "reference_sites_in_r²SCAN": [{"neighbours": "4 C at 1.54 Å"}]}], "structure_in_r²SCAN": {"shape": "One As lies 0.36 Å from a 4-fold site of C, with 6 C at 1.84 to 2.30 Å and 1 Be at 1.97 Å. One Be lies 0.78 Å from a 4-fold site of C, with 6 C at 1.64 to 1.95 Å and 1 As at 1.97 Å. Those two atoms are 1.97 Å apart.", "largest_force_eV_per_Å": 0.01, "triplet_above_the_closed_shell_at_this_structure_and_k_point_eV": 2.06, "nearest_and_most_shifted_atoms": {"columns": "atom, x, y and z (Å from the defect's middle), and initial-state shift (eV; As 3d, Be 1s and C 1s) from its own site in the perfect crystal, or for one of the defect's own atoms from its reference", "rows": ["As1 -0.567 0.567 0.567 +0.20", "Be2 0.567 -0.567 -0.567 +7.97", "C3 -0.929 -1.041 -1.041 +0.19", "C4 1.042 -1.041 0.929 +0.19", "C5 1.042 0.929 -1.041 +0.19", "C6 0.256 1.731 1.731 +0.51", "C7 -1.731 1.731 -0.256 +0.51", "C8 -1.730 -0.256 1.731 +0.51", "C9 0.092 -1.908 -1.908 +1.47", "C10 1.908 -0.093 -1.908 +1.47", "C11 1.908 -1.908 -0.092 +1.47", "C12 2.792 -0.995 -0.995 +1.13", "C13 0.995 -0.995 -2.792 +1.13", "C14 0.995 -2.792 -0.995 +1.13", "C15 -2.607 -1.060 0.788 +0.73", "C16 1.060 2.608 0.787 +0.73", "C17 -0.757 2.554 2.554 +0.89", "C18 -2.554 0.757 2.554 +0.89"]}, "references": {"As_C(+1)": "One As lies on a 4-fold site of C, with 4 C at 1.77 Å.", "Be_C(-2)": "One Be lies on a 4-fold site of C, with 4 C at 1.64 to 1.65 Å."}, "primitive_cell_Å": ["0.0000 1.7799 -1.7799", "-1.7799 -1.7799 0.0000", "0.0000 1.7799 1.7799"], "supercell_matrix": [[-3, 0, 3], [-3, 0, -3], [-3, -6, -3]], "nearest_image_Å": 10.7}, "run_times": ["r²SCAN relaxation in VASP, with core levels and a triplet's single point, 3 runs (216 atoms): 177 to 461 s each on 16 vCPUs (AMD EPYC).", "r²SCAN relaxation of the perfect cell in VASP, with core levels and Bader charges (216 atoms): 156 s on 16 vCPUs (AMD EPYC).", "r²SCAN single point in VASP, and its Bader charges in critic2 (216 atoms): 141 s on 16 vCPUs (AMD EPYC).", "r²SCAN single points without a core hole and with each, in VASP, from a semilocal warm-up, 4 runs (216 atoms): 105 to 333 s each on 16 vCPUs (AMD EPYC, Intel Xeon).", "HSE06 single point without a core hole, in VASP, from a semilocal warm-up, 4 runs (216 atoms): 340 to 424 s each on 16 vCPUs (AMD EPYC, Intel Xeon).", "HSE06 single point with a core hole, in VASP, from a semilocal warm-up, 6 runs (216 atoms): 294 to 512 s each on 16 vCPUs (AMD EPYC).", "PBEsol single points without a core hole and with each, in VASP, from a semilocal warm-up, 4 runs (216 atoms): 107 to 232 s each on 16 vCPUs (AMD EPYC, Intel Xeon).", "PBEsol single point without a core hole, in VASP, from a semilocal warm-up (216 atoms): 80 s on 16 vCPUs (AMD EPYC)."]}